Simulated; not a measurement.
{"formula": "Ga2TeSe2", "space_group": "Cc", "property": "spin–orbit splittings at the band edges", "method": {"name": "r²SCAN with spin–orbit coupling", "program": "dft", "known_error": "In our tests on 11 semiconductors with no atom heavier than tellurium, r²SCAN's split-off energies were typically 5% under the measured ones (in Carrier and Wei, arXiv:cond-mat/0403409), while its gaps are usually too narrow, and its spin splittings have had only one test against measurement (Sakano et al., arXiv:1205.3005)."}, "notes": ["The bands, and so the gap, were made self-consistent with spin–orbit coupling, with no atom moved.", "Coordinates of k are in the reciprocal axes of the conventional cell.", "The remaining notes are on the crystal's structure and ground state.", "The gap in r²SCAN+rVV10 is typically 20 to 30% too narrow, by our tests.", "With spin–orbit coupling a gap in r²SCAN+rVV10 is usually too narrow, so it needn't be nearer the real one than the gap without."], "caution": "Some of these results are doubtful; see the notes after them.", "values": {"r²SCAN_gap_without_the_coupling_eV": 1.46, "r²SCAN_gap_with_the_coupling_eV": 1.34, "valence_top_at": "near k = (0, 0.01, 0)", "conduction_bottom_at": "near k = (0, 0.01, 0)", "valence_spin_splitting_meV": 5, "valence_spin_splitting_coefficient_α_eV_Å": 0.18, "conduction_spin_splitting_meV": 9, "conduction_spin_splitting_coefficient_α_eV_Å": 0.35}, "structure": {"cell": {"a": 12.105, "b": 6.784, "c": 7.594, "beta": 120.13}, "sites": [["Ga", "4a", 0, 0.0674, 0], ["Ga", "4a", 0.1502, 0.4066, 0.4841], ["Te", "4a", 0.3552, 0.3719, 0.1041], ["Se", "4a", 0.022, 0.4149, 0.1091], ["Se", "4a", 0.1988, 0.0887, 0.6223]], "relaxed_in": "r²SCAN+rVV10", "starting_structure": "a calculated one from the Open Quantum Materials Database"}, "ground_state": {"method": "r²SCAN+rVV10", "program": "dft", "energy_above_hull_meV_per_atom": 29, "magnetic_order": "none"}, "notes_on_the_results": {"notes": ["Without the coupling, the valence edge at Γ has three levels within 602 meV. With it, the second pair of levels there lies 226 meV lower than the first, and the third 772 meV lower. The closest fit to one threefold level has a split-off energy of 412 meV. That doesn't count as a value, since levels so far apart may be unrelated, and fit by chance.", "Without the coupling, the conduction edge isn't a threefold level that lies clear of the other bands, so it gets no split-off energy.", "Spins at the valence edge: the band's two branches lie 4.7 meV apart. The edge lies 0.013 Å⁻¹ from Γ, where time reversal makes them meet, and under 1 meV higher than the band there. Near Γ they part by 2αk, with a linear coefficient α of 0.18 eV Å along [0 1 0], 0.06 roughly along [0 0 1], and next to nothing at right angles to both. The spins keep mostly to one axis, roughly along [1 0 1]. Their component along it makes up 98% of their squared length, with each direction of k weighted by its splitting squared. But the spin–orbit field that splits the branches keeps less to one axis than the spins do, since they follow it more fully along some axes than along others. The field's share, which is the largest α² over the sum of α² along α's three principal axes, is 91%, and counts as the overall share. Rashba's pattern makes up 44% of the spins' squared length, with the same weights.", "Spins at the conduction edge: the band's two branches lie 8.9 meV apart. The edge lies 0.013 Å⁻¹ from Γ, where time reversal makes them meet, and under 1 meV lower than the band there. Near Γ they part by 2αk, with a linear coefficient α of 0.35 eV Å along [0 1 0], 0.12 along [1 0 1], and next to nothing at right angles to both. The spins mix Rashba's pattern with Dresselhaus's. Their component along any one axis makes up at most 90% of their squared length, with each direction of k weighted by its splitting squared. Rashba's pattern makes up 80% of the spins' squared length, with the same weights.", "The remaining notes are on the crystal's structure and ground state.", "The crystal lies 29 meV per atom above another structure of this formula, one from the Materials Project in space group I4_1md."]}, "run_times": {"this_property": ["r²SCAN single point, 2 runs (10 atoms): 12 s (36 k-points) and 34 s (144 k-points) on 4 vCPUs (AMD EPYC).", "r²SCAN single point with band energies (10 atoms, 36 k-points, bands at 76 k-points): 13 s on 16 vCPUs (AMD EPYC).", "r²SCAN single point with band energies, 2 runs (10 atoms, 36 k-points): 14 s (bands at 5 k-points) and 18 s (bands at 15 k-points) on 4 vCPUs (AMD EPYC).", "r²SCAN+SOC single point with band energies (10 atoms, 36 k-points, with a search for the band edges over many further k-points): 52 s on 16 vCPUs (AMD EPYC).", "Together these used 23 vCPU-minutes."]}}